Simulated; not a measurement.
{"formula": "CoAt2", "space_group": "I-42d", "property": "relaxed structure and formation energy", "method": {"name": "r²SCAN+rVV10", "program": "our DFT code", "known_error": "On compounds with a large volume per atom in our tests, it missed measured formation enthalpies by 0.06 eV per atom and volumes by 1.7% on average."}, "notes": ["DFT took every step of the relaxation. No distortion of lower symmetry was looked for, except any that an order of spins or orbitals brings, so the crystal may be unstable against one.", "The values with spin–orbit coupling rest on a further run, with no atom moved and the spins started along c. All the others leave it out. In our tests on six compounds, our DFT code and VASP differed by 0.01 eV per atom on average in the coupling's effect on the formation energy.", "The hull is built from a list of measured and predicted phases of these elements, in the same method. Most of those were relaxed by a learned potential and then loosely by DFT, which in a few left the potential's cell as it was.", "Nearly all the compounds of At from which the hull is built are copies of like elements' compounds, so a missing competing phase is likelier than usual.", "Astatine has no stable isotope, so this crystal is radioactive.", "Without a U, the gap in r²SCAN+rVV10 of a compound with moments on an open d shell can be several times too narrow.", "With spin–orbit coupling a gap in r²SCAN+rVV10 is usually too narrow, so it needn't be nearer the real one than the gap without.", "r²SCAN+rVV10 can choose the wrong magnetic order, or give one to a crystal that really has none."], "values": {"formation_energy_eV_per_atom": -0.027, "energy_above_hull_meV_per_atom": 0, "band_gap_eV": 1.36, "gap_is_direct": false, "least_direct_gap_eV": 1.47, "density_g_per_cm3": 7.01, "volume_Å3_per_atom": 37.83, "magnetic_order": "antiferromagnetic", "kind_of_order_is_decided_in_this_method": true, "net_moment_μB_per_formula_unit": 0.0, "formation_energy_with_spin_orbit_eV_per_atom": 0.076, "band_gap_with_spin_orbit_eV": 0.95, "dimensions_of_bonding": 3, "is_polar": false, "nearest_neighbours_Å": {"Co–At": 2.67}, "neighbours": {"Co": "4 At at 2.67 Å [CoAt₄ tetrahedron, angles 107 to 114°]", "At": "2 Co at 2.67 Å (106° apart)"}, "lowest_mixture_of_other_formulas": [{"formula": "At", "share_of_atoms": 0.667}, {"formula": "Co", "share_of_atoms": 0.333}]}, "structure": {"cell": {"a": 6.259, "c": 11.59}, "sites": [["Co", "4a", 0, 0, 0], ["At", "8d", 0.2554, 0.25, 0.125]], "relaxed_in": "r²SCAN+rVV10", "before_relaxation": {"source": "a guess, made by putting other elements into another crystal's structure, with its cell estimated from like compounds, by learned potentials and a fit to DFT's volumes", "space_group": "I-42d", "cell": {"a": 6.515, "c": 11.419}, "sites": [["Co", "4a", 0, 0, 0], ["At", "8d", 0.2347, 0.25, 0.125]]}}, "notes_on_the_results": {"notes": ["The formation energy is relative to ferromagnetic fcc Co (lower in r²SCAN+rVV10 than its usual form) and solid At₂ (a calculated form, as the solid has never been made).", "Another structure of this formula, one built by analogy with a form of CoI₂, in space group P-3m1, lies 6 meV per atom above the crystal.", "The relaxed crystal is itself among the listed phases, one built by analogy with a form of CoBr₂.", "r²SCAN puts the magnetic metals Cr, Fe and Co too low in energy beside many of their compounds, so one that has been made can seem unstable, most of all where that element is among its competing phases. In our tests, the formation energies of CoSb, Co₂P, Zr₂Co, HfCo₂, FeGe, FeSi and Cr₃Si lay about 0.1 to 0.2 eV per atom above measured ones, but those of Pt's alloys with Cr or Fe (CrPt₃, FePt, FePt₃ and Fe₃Pt) lay about as far below. Spin–orbit coupling, left out unless a result names it, is strong in At. In our r²SCAN tests it raised four astatides' formation energies by 0.2 eV per At atom, lowered KAtF₄'s by as much, and narrowed the astatides' gaps by up to 0.9 eV.", "The band gap is indirect, from the zone-boundary point k = (0.5, 0.5, 0) to a point near k = (0.2, 0.2, 1). The least direct gap lies at the zone-boundary point k = (0.5, 0, 0.5). Here k is in the reciprocal axes of the conventional cell."]}, "run_times": {"relaxation_and_ground_state": ["Our DFT code, r²SCAN+rVV10 single point, 6 runs (6 atoms): from 18 s (75 k-points, light settings) to 3.9 min (6×6×6 k-mesh, spin-polarised) on 4 vCPUs (Intel Xeon), summing to 7.7 min.", "Our DFT code, r²SCAN+rVV10 single point, 4 runs (12 atoms, 64 k-points, spin-polarised, light settings): 35 to 47 s each on 16 vCPUs (Intel Xeon), summing to 2.6 min.", "Our DFT code, r²SCAN+rVV10 relaxation, unconverged (6 atoms, 75 k-points, spin-polarised, 31 steps): 30 min on 4 vCPUs (Intel Xeon).", "Our DFT code, r²SCAN+rVV10 relaxation, 2 runs (6 atoms, spin-polarised): 13 min (75 k-points, 11 steps) and 16 min (36 k-points, 20 steps) on 4 vCPUs (Intel Xeon).", "Our DFT code, r²SCAN+rVV10 relaxation, 2 runs (6 atoms, 200 k-points, spin-polarised): 1.8 min (4 steps) and 12 min (29 steps) on 16 vCPUs (Intel Xeon).", "Our DFT code, r²SCAN+rVV10 single point with band energies, 2 runs (6 atoms, 200 k-points, spin-polarised): 48 s (bands at 64 k-points) and 48 s (bands at 47 k-points) on 16 vCPUs (Intel Xeon).", "Our DFT code, r²SCAN+rVV10 single point with band energies (6 atoms, 32 k-points, bands at 11 k-points, spin-polarised): 77 s on 4 vCPUs (Intel Xeon).", "Our DFT code, r²SCAN+rVV10+SOC single point with band energies, 2 runs (6 atoms, 32 k-points): 58 s (bands at 11 k-points) and 5.8 min (with a search for the band edges over many further k-points) on 16 vCPUs (Intel Xeon).", "Together these used 11 vCPU-hours."]}}